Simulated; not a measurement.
{"formula": "Sr3Ce2UP6", "space_group": "C2/m", "property": "Bader charges", "method": {"name": "r²SCAN+rVV10, with Bader's analysis of the density", "program": "our DFT code", "known_error": "In our tests on over 100 crystals, our DFT code's and VASP's mean charges of an element differed by 0.01 e in the median, and by about 0.3 e at most, in perchlorates, where our DFT code's match a calculation with all the electrons."}, "notes": ["A Bader charge is not an oxidation state: in a salt it's usually smaller, and in an alloy it also counts how the atoms share the space.", "Our own script averages the atoms' charges, and gives any maximum of the density on a bond between two like atoms of a non-metal or metalloid to those atoms.", "Electrons between the atoms, as in an electride, count as an atom's unless the density has a maximum there.", "The values leave out spin–orbit coupling.", "The remaining notes are on the crystal's structure and ground state.", "r²SCAN leaves the 4f electron of trivalent Ce at the Fermi level, which can make an insulator a metal. A partly filled 4f shell has several states in r²SCAN, and a calculation can end in one that is up to 0.1 eV per atom above the lowest.", "A partly filled 5f shell has several states in r²SCAN, and a calculation can end in one that is up to 0.1 eV per atom above the lowest, with another gap and another ranking of the magnetic orders. In our tests, r²SCAN's volumes for metals with moments on uranium ran from 4% too small to 7% too large.", "r²SCAN+rVV10 can give a metal moments that are too large, or that the real one lacks, and can choose the wrong order."], "caution": "The crystal's structure or ground state is in some doubt; see the notes after the results.", "structure": {"cell": {"a": 7.269, "b": 12.589, "c": 7.336, "beta": 109.32}, "sites": [["Sr", "2a", 0, 0, 0], ["Sr", "4g", 0, 0.3313, 0], ["Ce", "4h", 0, 0.1663, 0.5], ["U", "2d", 0, 0.5, 0.5], ["P", "4i", 0.2532, 0, 0.7174], ["P", "8j", 0.2327, 0.3399, 0.7184]], "relaxed_in": "r²SCAN+rVV10", "starting_structure": "a calculated one from the Alexandria database"}, "values": {"mean_charges_e": {"Sr": 1.43, "Ce": 1.73, "U": 1.86, "P": -1.6}, "mean_basin_volumes_Å3": {"Sr": 19.4, "Ce": 20.5, "U": 20.4, "P": 32.9}}, "ground_state": {"method": "r²SCAN+rVV10", "program": "our DFT code", "energy_above_hull_meV_per_atom": 0, "magnetic_order": "antiferromagnetic"}, "notes_on_the_results": {"notes": ["The remaining notes are on the crystal's structure and ground state.", "The ground state's moments on uranium are the spins alone, without the orbital moments that spin–orbit coupling brings. The real moments on uranium, and their order, may be quite different, and in many such metals they vanish.", "The ground state's Fermi level lies less than 0.1 eV above a gap of about 0.6 eV, with 2 electrons between them for every 24 atoms, and less than 0.1 eV below a gap of about 0.3 eV, with 2 holes between them for every 24 atoms. DFT can miss strong correlation in the 5f bands of uranium, so the real states at the Fermi level may be quite different."]}, "run_times": {"this_property": ["Our DFT code, r²SCAN+rVV10 single point with Bader charges (24 atoms, 144 k-points, spin-polarised): 68 s on 16 vCPUs (AMD EPYC)."]}}